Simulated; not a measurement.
{"formula": "BaBiO(BO3)", "space_group": "C2/m", "property": "electric field gradients and quadrupole couplings", "method": {"name": "r²SCAN", "program": "dft", "known_error": "In our tests on 74 crystals, 83 quadrupole couplings of various elements lay typically 10% from the measured ones, and within 25% four times in five, though small ones can be far off."}, "notes": ["The gradients are for atoms at rest. Vzz is the tensor's principal value of largest size. A coupling is the size of eQVzz/h, for the isotope's tabulated quadrupole moment Q (Stone, IAEA, INDC(NDS)-0833, 2021, and for Bi arXiv:2503.19488). A site's number counts its element's sites in the structure's order. The gradients are calculated with harder PAW data than usual, which can change the gradients at elements other than Bi by about a tenth.", "Spin–orbit coupling is left out, which can move the gradients at and beside Bi. In our tests it moved some heavy elements' by next to nothing, and Bi's in Bi₂Se₃ by over half.", "The remaining notes are on the crystal's structure and ground state.", "With spin–orbit coupling a gap in r²SCAN is usually too narrow, so it needn't be nearer the real one than the gap without."], "caution": "The crystal's structure or ground state is in some doubt; see the notes after the results.", "structure": {"cell": {"a": 13.175, "b": 5.163, "c": 6.571, "beta": 101.15}, "sites": [["Ba", "4i", 0.1755, 0, 0.2105], ["Bi", "4i", 0.4503, 0, 0.2396], ["B", "4i", 0.11, 0, 0.669], ["O", "4i", 0.0432, 0, 0.8062], ["O", "4i", 0.3431, 0, 0.9738], ["O", "8j", 0.1418, 0.2318, 0.5991]], "relaxed_in": "r²SCAN", "starting_structure": "a calculated one from the Open Quantum Materials Database"}, "values": {"sites": {"Ba": {"Vzz_1e21_V_per_m2": -2.97, "asymmetry": 0.74, "isotope": "137Ba", "quadrupole_coupling_size_MHz": 16.9, "highest_NQR_line_MHz": 9.22}, "Bi": {"Vzz_1e21_V_per_m2": -86.8, "asymmetry": 0.39, "Vzz_axis": "at 19° to its shortest bond (to O)", "isotope": "209Bi", "quadrupole_coupling_size_MHz": 886, "highest_NQR_line_MHz": 146}, "B": {"Vzz_1e21_V_per_m2": 3.07, "asymmetry": 0.0, "isotope": "11B", "quadrupole_coupling_size_MHz": 3.01, "highest_NQR_line_MHz": 1.51}, "O1": {"Vzz_1e21_V_per_m2": 2.92, "asymmetry": 0.09, "isotope": "17O", "quadrupole_coupling_size_MHz": 1.81, "highest_NQR_line_MHz": 0.541}, "O2": {"Vzz_1e21_V_per_m2": 8.23, "asymmetry": 0.29, "isotope": "17O", "quadrupole_coupling_size_MHz": 5.1, "highest_NQR_line_MHz": 1.5}, "O3": {"Vzz_1e21_V_per_m2": 3.75, "asymmetry": 0.22, "isotope": "17O", "quadrupole_coupling_size_MHz": 2.32, "highest_NQR_line_MHz": 0.689}}}, "ground_state": {"method": "r²SCAN", "program": "dft", "energy_above_hull_meV_per_atom": 16, "magnetic_order": "none"}, "notes_on_the_results": {"notes": ["By Löwdin's projections, Bi's p orbital along the axis of Vzz holds 0.71 electrons, and the two across it 0.53 each on average. These counts move charge from anions to cations, so they compare only between sites with like neighbours, and to about 0.03 electron. In our tests an imbalance of under 0.2 electron followed the gradient poorly.", "The remaining notes are on the crystal's structure and ground state.", "The crystal lies 16 meV per atom above another structure of this formula, one from the Materials Project in space group Pnma.", "Without spin–orbit coupling, a wide gap in r²SCAN of an oxide of Bi is typically within about 10% of the measured edge of absorption."]}, "run_times": {"this_property": ["r²SCAN single point with electric field gradients (14 atoms, 192 k-points, 800 eV cutoff): 16 s on 16 vCPUs (AMD EPYC).", "r²SCAN single point (14 atoms, 192 k-points): 9 s on 16 vCPUs (AMD EPYC).", "Together these used 6.7 vCPU-minutes."]}}